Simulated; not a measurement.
{"formula": "CuTeSe", "space_group": "Pnma", "property": "one free layer's structure and bands, and the energy to peel it off the crystal", "method": {"name": "r²SCAN+rVV10", "program": "dft", "known_error": "In our tests its exfoliation energies lay within the wide scatter of measurements for three crystals and 35% under the one measurement for a fourth, and of gapless layers only graphene has been compared, whose work function it put 0.3 eV too low."}, "notes": ["The layer's values leave out spin–orbit coupling.", "The layer was relaxed with about 14 Å of vacuum between its images, keeping its symmetry, and wasn't tested for distortions or unstable vibrations. Its cell is converged to about 0.3% by its stress, with any steps made between relaxations in fixed cells.", "The space group and the ground state are the bulk crystal's, as are the sizes of the errors in the later notes, though their warnings about the method hold for the layer too."], "caution": "Some of these results are doubtful; see the notes after them.", "values": {"exfoliation_energy_meV_per_Å2": 34.5, "exfoliation_energy_meV_per_atom": 109, "layer_band_gap_eV": 0.0, "layer_states_at_fermi_level_per_eV_per_atom": 0.47, "layer_work_function_eV": 4.61, "layer_magnetic_order": "none", "layer_thickness_between_outermost_nuclei_Å": 4.98, "layer_strain_when_freed_percent": {"least": -2.3, "greatest": 1.6}, "layer_spacing_in_the_crystal_Å": 6.96, "shortest_contact_between_layers_Å": 3.32}, "structure": {"free_layer": {"layer_group_in_its_standard_setting": "pm2_1n", "cell": {"a": 3.683, "b": 5.114, "gamma": 90.0}, "columns": ["element", "x", "y", "height_Å"], "atoms": [["Cu", 0.0, 0.0899, -1.312], ["Cu", 0.5, 0.5899, 1.312], ["Te", 0.5, 0.8134, -2.492], ["Te", 0.0, 0.3134, 2.492], ["Se", 0.5, 0.4061, -1.0], ["Se", 0.0, 0.9061, 1.0]], "relaxed_in": "r²SCAN+rVV10"}, "bulk_crystal": {"cell": {"a": 13.919, "b": 3.769, "c": 5.034}, "sites": [["Cu", "4c", 0.1513, 0.25, 0.0141], ["Te", "4c", 0.4321, 0.25, 0.2274], ["Se", "4c", 0.3158, 0.25, 0.8221]], "relaxed_in": "r²SCAN+rVV10", "starting_structure": "a calculated one from the Alexandria database"}}, "ground_state": {"method": "r²SCAN+rVV10", "program": "dft", "energy_above_hull_meV_per_atom": 34, "magnetic_order": "none"}, "notes_on_the_results": {"notes": ["The shortest contact between the crystal's layers is Cu–Te, which may be partly a chemical bond, unlike those in the van der Waals crystals of our tests."]}, "run_times": {"this_property": ["r²SCAN+rVV10 single point, 5 runs: from 11 s to 34 s (both of those: 12 atoms, 825 k-points) on 16 vCPUs, summing to 1.9 min.", "r²SCAN+rVV10 single point, 2 runs (6 atoms, 165 k-points, cell with vacuum): 31 to 58 s each on 4 vCPUs (Intel Xeon).", "r²SCAN+rVV10 relaxation in a fixed cell, 5 runs (6 atoms, 165 k-points, cell with vacuum): from 13 s (4 steps) to 40 s (5 steps) on 16 vCPUs, summing to 1.9 min.", "r²SCAN+rVV10 single point with band energies (6 atoms, 165 k-points, bands at 150 k-points, cell with vacuum): 14 s on 16 vCPUs (AMD EPYC).", "Together these used 71 vCPU-minutes."]}}